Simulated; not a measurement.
{"formula": "CdZn3Se4", "space_group": "P-43m", "property": "Seebeck coefficient against doping and temperature", "of": {"carriers": "holes"}, "method": {"name": "Boltzmann equation at a constant relaxation time, on HSE06's bands with spin–orbit coupling, as our own script fitted them to its levels and r²SCAN's", "program": "The DFT code and BoltzTraP2 26.3.1"}, "notes": ["BoltzTraP2 interpolated the bands from 73 k-points that symmetry leaves distinct, and misses further points near the edges by about 1 meV.", "Each mass is that of one parabolic band with as many holes and the same conductivity or Seebeck coefficient.", "While one sign of carrier conducts, the coefficient depends on how the relaxation time changes with energy, and not on its length. The second set of values has scattering in proportion to the density of states, which in doped crystals missed measurements by more, nearly always falling short, and sometimes had the wrong sign.", "Doping only moves the Fermi level in the static crystal's bands, which is crude at 10²¹ per cm³. Phonon drag and polarons are left out, and whether the crystal can be so doped or so heated isn't calculated.", "The remaining notes are on the crystal's structure and ground state.", "The gap in r²SCAN is typically 20 to 30% too narrow, by our tests."], "caution": "Some of these results are doubtful; see the notes after them.", "values": {"net_doping_per_cm3": [1e+18, 1e+19, 1e+20, 1e+21], "seebeck_coefficient_microvolt_per_K": {"300 K": [508, 312, 138, 44], "600 K": [609, 412, 223, 89], "900 K": [675, 477, 285, 130]}, "seebeck_coefficient_with_scattering_by_density_of_states_microvolt_per_K": {"300 K": [452, 258, 92, 17], "600 K": [545, 348, 162, 39], "900 K": [602, 404, 213, 65]}, "conductivity_over_relaxation_time_1e18_per_ohm_m_s": {"300 K": [0.038, 0.38, 3.7, 31], "600 K": [0.036, 0.35, 3.5, 31], "900 K": [0.033, 0.33, 3.3, 30]}, "fermi_level_below_the_valence_band_top_eV": {"300 K": [-0.09, -0.03, 0.06, 0.27], "600 K": [-0.23, -0.11, 0.02, 0.26], "900 K": [-0.4, -0.22, -0.03, 0.23]}, "conductivity_mass_in_electron_masses": {"300 K": [0.74, 0.74, 0.77, 0.91], "600 K": [0.79, 0.8, 0.81, 0.92], "900 K": [0.84, 0.84, 0.86, 0.94]}, "seebeck_mass_in_electron_masses": {"300 K": [1.1, 1.1, 1.2, 1.5], "600 K": [1.2, 1.2, 1.3, 1.6], "900 K": [1.4, 1.4, 1.4, 1.7]}, "highest_power_factor_over_relaxation_time_1e10_W_per_m_K2_s": {"300 K": 7.0, "600 K": 24, "900 K": 51}, "doping_at_that_power_factor_per_cm3": {"300 K": 1e+20, "600 K": 1e+21, "900 K": 1e+21}, "seebeck_coefficient_at_that_power_factor_microvolt_per_K": {"300 K": 119, "600 K": 89, "900 K": 130}, "with_a_coefficient_of_at_least_100_microvolt_per_K": {"highest_power_factor_over_relaxation_time_1e10_W_per_m_K2_s": {"600 K": 24}, "doping_at_that_power_factor_per_cm3": {"600 K": 7e+20}, "seebeck_coefficient_at_that_power_factor_microvolt_per_K": {"600 K": 101}}, "gap_of_these_bands_eV": 1.96}, "structure": {"cell": {"a": 5.783}, "sites": [["Cd", "1a", 0, 0, 0], ["Zn", "3c", 0, 0.5, 0.5], ["Se", "4e", 0.2615, 0.2615, 0.2615]], "relaxed_in": "r²SCAN", "starting_structure": "a calculated one from the Materials Project"}, "ground_state": {"method": "r²SCAN", "program": "dft", "energy_above_hull_meV_per_atom": 14, "magnetic_order": "none"}, "notes_on_the_results": {"notes": ["The bands are r²SCAN's, corrected by a fit to HSE06's own levels at 34 k-points. Near the edges the fit misses a point that is left out of it by about 1 meV, on average.", "The bands have a gap of 1.96 eV, against a gap of 1.45 eV in r²SCAN with spin–orbit coupling.", "Within 0.3 eV of their top, the valence bands have maxima at Γ (one valley, shared by 2 bands).", "The highest power factor is sought among the dopings of 10¹⁷ to 10²¹ per cm³ that give the coefficient the carriers' own sign, and leave the Fermi level within 0.5 eV of the gap. At 600 and 900 K it is still rising at one of those limits. At 600 K its coefficient is under 100 μV/K in size, so the carriers' own conduction of heat would leave a poor thermoelectric.", "The remaining notes are on the crystal's structure and ground state.", "Learned potentials relaxed some other structures of this formula and put them higher, and DFT didn't calculate them, so one may still be lower."], "on_the_method": {"known_error": "In our only tests with gaps over 1 eV in r²SCAN, on three oxides and TiCoSb, whose gaps reach 2.2 eV, it fell short of all 14 measured coefficients, typically by a third."}}, "run_times": {"this_property": ["r²SCAN+SOC single point with band energies, 3 runs (8 atoms, 54 k-points): from 20 s (bands at 4 k-points) to 32 s (bands at 19 k-points) on 4 vCPUs (AMD EPYC), summing to 73 s.", "r²SCAN+SOC single point with band energies, 2 runs (8 atoms, 54 k-points): 12 s (bands at 20 k-points) and 21 s (bands at 50 k-points) on 16 vCPUs.", "Gaussian-process model of a hybrid's correction to the bands, 3 runs: 1 to 2 s each on 4 vCPUs (AMD EPYC), summing to 5 s.", "HSE06+SOC single point with band energies, 2 runs (8 atoms, 3×3×3 k-mesh, light settings): 2.5 min (bands at 12 k-points) and 3.4 min (bands at 18 k-points) on 16 vCPUs (AMD EPYC).", "BoltzTraP2, band interpolation and Boltzmann transport (8 atoms, 14 bands, 73 irreducible k-points): 11 s on 4 vCPUs (AMD EPYC).", "BoltzTraP2, band interpolation and search for valleys (8 atoms, 14 bands, 73 irreducible k-points): 8 s on 4 vCPUs (AMD EPYC).", "Together these used 1.8 vCPU-hours."]}}